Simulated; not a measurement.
{"formula": "CaMgPt2Ga4", "space_group": "Amm2", "property": "electric field gradients and quadrupole couplings", "method": {"name": "r²SCAN", "program": "dft", "known_error": "These runs use's own PAW data, which differ from the ground state's."}, "notes": ["The gradients are for atoms at rest. Vzz is the tensor's principal value of largest size. A coupling is the size of eQVzz/h, for the isotope's tabulated quadrupole moment Q (Stone, IAEA, INDC(NDS)-0833, 2021). A site's number counts its element's sites in the structure's order.", "Spin–orbit coupling is left out, which can move the gradients at and beside Pt. In our tests it moved some heavy elements' by next to nothing, and Bi's in Bi₂Se₃ by over half."], "caution": "Some of these results are doubtful; see the notes after them.", "structure": {"cell": {"a": 7.049, "b": 4.194, "c": 9.691}, "sites": [["Ca", "2a", 0, 0, 0], ["Mg", "2b", 0.5, 0, 0.1503], ["Pt", "2a", 0, 0, 0.2858], ["Pt", "2b", 0.5, 0, 0.866], ["Ga", "4c", 0.2043, 0, 0.7108], ["Ga", "4c", 0.3068, 0, 0.4342]], "relaxed_in": "r²SCAN", "starting_structure": "a calculated one from the Open Quantum Materials Database"}, "values": {"sites": {"Ca": {"Vzz_1e21_V_per_m2": 3.59, "asymmetry": 0.88, "isotope": "43Ca", "quadrupole_coupling_size_MHz": 3.55, "highest_NQR_line_MHz": 0.697}, "Mg": {"Vzz_1e21_V_per_m2": 1.83, "asymmetry": 0.92, "isotope": "25Mg", "quadrupole_coupling_size_MHz": 8.82, "highest_NQR_line_MHz": 2.36}, "Pt1": {"Vzz_1e21_V_per_m2": 15.7, "asymmetry": 0.4, "Vzz_axis": "along c (towards a neighbouring Ca)"}, "Pt2": {"Vzz_1e21_V_per_m2": -8.0, "asymmetry": 0.65, "Vzz_axis": "along b"}, "Ga1": {"Vzz_1e21_V_per_m2": 3.41, "asymmetry": 0.45, "isotope": "69Ga", "quadrupole_coupling_size_MHz": 14.1, "highest_NQR_line_MHz": 7.28}, "Ga2": {"Vzz_1e21_V_per_m2": 6.21, "asymmetry": 0.01, "isotope": "69Ga", "quadrupole_coupling_size_MHz": 25.7, "highest_NQR_line_MHz": 12.8}}}, "ground_state": {"method": "r²SCAN", "program": "dft", "energy_above_hull_meV_per_atom": 30, "magnetic_order": "none"}, "notes_on_the_results": {"notes": ["By Löwdin's projections in the DFT code, Pt1's d orbitals hold 9.03 electrons, and dxy + dx²−y² − (dxz + dyz)/2 − dz² is −0.06, with z along the axis of Vzz; Pt2's d orbitals hold 9.07 electrons, and dxy + dx²−y² − (dxz + dyz)/2 − dz² is +0.03, with z along the axis of Vzz. These counts move charge from anions to cations, so they compare only between sites with like neighbours, and to about 0.03 electron. A positive imbalance makes Vzz more positive, but uneven p orbitals, which aren't counted, often outweigh it.", "The gradient at Pt1 and Pt2 is what is left of large parts that cancel.", "At Ca, Mg, Ga1 and Ga2, a coarser mesh of k-points may change the gradient by up to a quarter, or by 0.04 × 10²¹ V/m² where it is small.", "We haven't compared a gradient at Pt1 and Pt2 with measurement, so the known error doesn't cover it.", "Where the asymmetry is near 1, Vzz's sign and axis say little."]}, "run_times": {"this_property": ["r²SCAN single point with electric field gradients (8 atoms, 2,880 k-points): 2.4 min on 4 vCPUs (Intel Xeon).", "r²SCAN single point with electric field gradients on a coarser k-mesh as a check (8 atoms, 1,344 k-points): 87 s on 4 vCPUs (Intel Xeon).", "r²SCAN single point (8 atoms, 600 k-points): 49 s on 4 vCPUs (AMD EPYC).", "Together these used 18 vCPU-minutes."]}}